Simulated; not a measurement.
{"formula": "LuPtIn", "space_group": "P-62m", "property": "electric field gradients and quadrupole couplings", "method": {"name": "r²SCAN", "program": "dft", "known_error": "These runs use's own PAW data, which differ from the ground state's."}, "notes": ["The gradients are for atoms at rest. Vzz is the tensor's principal value of largest size. A coupling is the size of eQVzz/h, for the isotope's tabulated quadrupole moment Q (Stone, IAEA, INDC(NDS)-0833, 2021). A site's number counts its element's sites in the structure's order.", "Spin–orbit coupling is left out, which can move the gradients at and beside Lu, Pt and In. In our tests it moved some heavy elements' by next to nothing, and Bi's in Bi₂Se₃ by over half."], "caution": "Some of these results are doubtful; see the notes after them.", "values": {"sites": {"Lu": {"Vzz_1e21_V_per_m2": 8.79, "asymmetry": 0.28, "isotope": "175Lu", "quadrupole_coupling_size_MHz": 742, "highest_NQR_line_MHz": 158}, "Pt1": {"Vzz_1e21_V_per_m2": 14.9, "asymmetry": 0.0, "Vzz_axis": "along c"}, "Pt2": {"Vzz_1e21_V_per_m2": 34.8, "asymmetry": 0.0, "Vzz_axis": "along c"}, "In": {"Vzz_1e21_V_per_m2": 5.02, "asymmetry": 0.57, "isotope": "115In", "quadrupole_coupling_size_MHz": 93.6, "highest_NQR_line_MHz": 15.2}}}, "structure": {"cell": {"a": 7.573, "c": 3.762}, "sites": [["Lu", "3f", 0.404, 0, 0], ["Pt", "1a", 0, 0, 0], ["Pt", "2d", "1/3", "2/3", 0.5], ["In", "3g", 0.7365, 0, 0.5]], "relaxed_in": "r²SCAN", "starting_structure": "a calculated one from the Materials Project"}, "ground_state": {"method": "r²SCAN", "program": "dft", "energy_above_hull_meV_per_atom": 0, "magnetic_order": "none"}, "notes_on_the_results": {"notes": ["By Löwdin's projections in the DFT code, Pt1's d orbitals hold 9.05 electrons, and dxy + dx²−y² − (dxz + dyz)/2 − dz² is +0.01, with z along the axis of Vzz; Pt2's d orbitals hold 9.01 electrons, and dxy + dx²−y² − (dxz + dyz)/2 − dz² is −0.03, with z along the axis of Vzz. These counts move charge from anions to cations, so they compare only between sites with like neighbours, and to about 0.03 electron. A positive imbalance makes Vzz more positive, but uneven p orbitals, which aren't counted, often outweigh it.", "The gradient at Pt1 and Pt2 is what is left of large parts that cancel.", "At Lu and In, a coarser mesh of k-points may change the gradient by up to a quarter, or by 0.04 × 10²¹ V/m² where it is small.", "We haven't compared a gradient at Pt1 and Pt2 with measurement, so the known error doesn't cover it."]}, "run_times": {"this_property": ["r²SCAN single point with electric field gradients (9 atoms, 2,662 k-points): 4.9 min on 4 vCPUs (Intel Xeon).", "r²SCAN single point with electric field gradients on a coarser k-mesh as a check (9 atoms, 1,377 k-points): 2.0 min on 4 vCPUs (Intel Xeon).", "r²SCAN single point (9 atoms, 637 k-points): 54 s on 4 vCPUs (AMD EPYC).", "Together these used 31 vCPU-minutes."]}}